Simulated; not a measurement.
{"formula": "AuTi3S6", "space_group": "R-3", "property": "optical response and colour of a metal", "method": {"name": "r²SCAN", "program": "dft", "known_error": "In our tests on 21 metals, its reflectance near 633 nm missed the measured one by 4 percentage points in the median, but by 19 to 28 in copper, TiN and AuAl₂, and in an earlier test by 38 in VN."}, "notes": ["The spectrum is that of independent particles, without local fields or spin–orbit coupling. The free electrons' damping isn't calculated, but taken as 0.1 eV. The transitions between bands are smeared by 0.1 eV, and their lifetimes, which would smooth peaks and dips, are left out.", "A reflectance is a flat surface's at normal incidence, and the colour is that of its mirror reflection in daylight. They and ε are means over polarisations. The film is free-standing and has that mean ε, and the sunlight is AM1.5G. The sphere is far smaller than the wavelength, and a value for a range is a mean over photon energy. The dip is the lowest clear local minimum from 390 to 750 nm, and its place is only rough.", "The lowest plasmon is taken as the first energy at which ε₁ rises through zero with an ε₂ under 2, or under 5 if that zero is sharp. The strongest peak of energy loss can lie far higher. Over 8 eV ε₁ often grazes zero, so the plasmon can be many eV wide, and another zero could have counted. Its energy hasn't been tested against measurement."], "values": {"unscreened_plasma_energy_of_free_electrons_eV": 2.15, "least_unscreened_plasma_energy_over_polarisations_eV": 1.37, "polarisation_of_plasmon_and_onset": "across c", "lowest_plasmon_eV": 20.02, "interband_onset_eV": null, "reflectance_percent": {"450 nm": 30, "550 nm": 38, "633 nm": 33, "650 nm": 33}, "permittivity_at_633_nm": {"ε1": 6.1, "ε2": 8.2}, "dip_in_reflectance": {"wavelength_nm": 460, "reflectance_percent": 30}, "interband_ε2": {"0.5 eV": 12, "0.75 eV": 8.4, "1 eV": 12, "1.25 eV": 14, "1.5 eV": 15, "2 eV": 8.2, "3 eV": 7.5, "5 eV": 8.0}, "colour_CIELAB": {"L*": 66, "a*": -6, "b*": 6, "C*": 9}, "sunlight_absorbed_by_an_opaque_piece_percent": 62, "daylight_through_a_10_nm_film_percent": 41, "width_of_hyperbolic_range_eV": 0.0, "absorption_of_a_small_sphere_in_water_um2_per_um3": {"400 to 700 nm": 15, "700 to 1350 nm": 6.6}, "mean_interband_ε2_from_800_to_2500_nm": 12}, "structure": {"cell": {"a": 5.959, "c": 18.662}, "sites": [["Au", "3a", 0, 0, 0], ["Ti", "3b", 0, 0, 0.5], ["Ti", "6c", 0, 0, 0.1679], ["S", "18f", -0.0003, 0.3381, 0.9095]], "relaxed_in": "r²SCAN", "starting_structure": "a calculated one from the Alexandria database"}, "ground_state": {"method": "r²SCAN", "program": "dft", "energy_above_hull_meV_per_atom": 83, "magnetic_order": "none"}, "notes_on_the_results": {"notes": ["The free electrons' plasma energy is 2.15 eV (2.4 across c and 1.4 along c). The plasmon is given for light polarised across c, where the crystal conducts best. That polarisation's ε₁ first rises through zero at 0.65 eV, but with an ε₂ of 9.2 that is too damped to count as a plasmon. The lowest zero that is sharp, or has little loss, is the plasmon at 20.02 eV.", "Up to 8 eV, the mean ε₂ of the transitions between bands has local peaks of 17 at 1.4 eV, 11 at 2.3 eV and 9.7 at 4.0 eV. For light polarised across c, the ε₂ of the transitions between bands is already over 1 at 0.3 eV, the lowest energy that is looked at, so no onset is given. A clear window, in which it stays under 1 just above the plasmon, is looked for only where the plasmon lies under 5 eV.", "Between 0.5 and 5 eV, a small sphere of it in water absorbs with its most prominent peak at 1.80 eV, where its cross-section for each volume is 13 μm² per μm³ and ε is 2.4 + 9.4i for the polarisation that absorbs most. By 5 eV that cross-section has risen further, to 56. The sphere's plasmon needs ε₁ near −3.5 and a small ε₂.", "From 6.09 eV to 7.10 eV, ε₁ is negative for one polarisation and positive for another, and that is the widest of several such stretches. But to count as hyperbolic it has to be larger in size than ε₂ in both, and no such range is 0.05 eV wide. Within that stretch it comes nearest at 6.93 eV, where ε is −0.42 + 3.5i across c and 0.69 + 5.5i along c."]}, "run_times": {"this_property": ["r²SCAN single point with independent-particle optics (10 atoms, 400 k-points, 118 bands, k·p interpolation between the k-points): 89 s on 4 vCPUs (AMD EPYC)."]}}